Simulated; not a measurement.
{"fragment": "SiH4", "formula": "SiH4", "covered_by": "CO*, 4 in the cell, or 3.6 a nm²", "face": "CoSi₂(111)", "about": "Part of a network of reactions for the thermal atomic layer deposition of CoSi2 on itself. The slab was cut from the crystal at rev-vdW-DF2's lattice (a = 5.349 Å), and is 10.7 Å thick, with its lowest 50% of atoms held and Si outermost. In rev-vdW-DF2 it had the lowest surface energy of 18 endings of 9 low-index faces that aren't polar, each in its smallest cell, at chemical potentials midway between those of the film's equilibria with its two neighbouring solids. In rev-vdW-DF2's tests of this slab with Cl, CO and an adatom, a finer k-mesh than the energies' moved an energy of adsorption by up to 0.02 eV (1.6%), a wider cell (where the site was the same) by 0.01 eV (1.2%), and more held layers by 0.09 eV (7.5%), where the percentages are of those energies' mean size.", "method": "Plane-wave PAW DFT in our DFT code. rev-vdW-DF2 made the structures and vibrations, from starts that learned potentials proposed, and r²SCAN+rVV10, optB88-vdW and RPBE are single points on those structures. optB88-vdW is close kin to rev-vdW-DF2, so their agreement shows little. RPBE has no dispersion, so it binds large fragments too weakly, to the slab and to each other. A star marks what is adsorbed. Energies are electronic, with no zero-point energy unless they say so. PET-MAD ran with D3 dispersion. The slab is Co36Si72, with its lowest 54 atoms held, in a cell of 1.12 nm² by 30 Å, with a dipole correction. Its k-mesh is 2×2 shifted for structures and 3×3 shifted for energies, which are extrapolated from a Gaussian smearing of 0.2 eV. Each energy had a search for lower electronic states. rev-vdW-DF2's also tested for a magnet, and the other methods have spin only where it found one. In a bond or a structure the slab's atoms are marked (s) and the layer's (l), and z is from the slab's highest atom under the layer alone. Atoms count as bonded within 1.22 times the sum of their covalent radii plus 0.1 Å, and hollows of different stacking aren't told apart. Wavenumbers are with the slab held still, so by the reduced mass the stretch of a bond to one of its atoms is too low, by up to about half where that atom is much the lighter. The layer is held still too, so the stretch of a heavy atom's bond to one of its light atoms can be several times too low. The layer's copies are spectators, and whatever the equation names is added to them. Every structure has that same count, which stay whole on the slab but are arranged anew, and its energy is taken against the layer alone, as its own search arranged it, which needn't be the lowest way. What is added can squeeze the spectators into the rest of a small cell, which can cost more than on a wide face at this coverage. Only a metal atom that is added, bare or in a complex, may bond to spectators, and not if one of its ligands is their like. Any other bond to one counts as another species, and so as another step. Whether such a layer would form, or last at a process's temperature, isn't tested here.", "the_layer_alone_in_rev-vdW-DF2": {"copies_by_their_bonds": {"C to 1 Co": 4}}, "known_errors": ["Against 9 binding energies of H, O and small molecules on Ru, Rh and Ir, derived from measurements, the mean absolute error was 0.33 eV (29% of the mean size) in rev-vdW-DF2, 0.49 (43%) in r²SCAN+rVV10, 0.33 (29%) in optB88-vdW and 0.29 (25%) in RPBE. In rev-vdW-DF2, all of them were too strong. RPBE's error is mostly that of NH₃ and two alkanes, which it binds too weakly or not at all. In rev-vdW-DF2, 7 differences between them of over 0.2 eV (0.61 on average) were 25% off, and 100% had the right sign. So rev-vdW-DF2 missed our pass mark (0.2 eV and 25%, with differences under 50% off and 85% right in sign). Trends between faces are barely tested. No measured case had a halogen, a precursor or a large ligand, or was on Mo or a compound.", "That check is of clean faces. Among spectators only two values were checked, water's binding among O on Ru and CO's barrier to burning among O on Rh (with 0.44 of a layer, against the measured 0.5), and the mean absolute error was 0.18 eV (20% of the mean size) in rev-vdW-DF2, 0.33 (37%) in r²SCAN+rVV10, 0.18 (21%) in optB88-vdW and 0.27 (30%) in RPBE. These are too few for a pass.", "A lower arrangement may exist. A fragment that is no step's reactant has seldom had such a start.", "Of 161 random states and tops on covered faces, a search twice as long from another seed found one lower by over 0.1 eV for 29 (18%), by 1.12 eV at most, and only a higher one for 25. It found one for 1 of the 2 that had none.", "In 14 random cases with no spin in the narrower cells, VASP's r²SCAN+rVV10 gave the saddles' heights over their two ends within 0.008 eV of this program's on average (1.0% of their mean size), and 0.04 eV at worst."], "search": "The learned potential PET-MAD relaxed 56 starts, and then 32 changes to the lowest. The starts brought the free molecule down onto the layer or into a hole in it, or took its poses from the clean face, so a lower form may lie behind a barrier. Another learned potential relaxed the lowest again. DFT relaxed 5 of the proposed structures.", "reaction": "SiH4(g) → SiH4*", "its_energy_eV": {"covered": {"rev-vdW-DF2": -0.28, "r²SCAN+rVV10": -0.27, "optB88-vdW": -0.35, "RPBE": 0.12, "range": "0.47 eV, 184% of their mean size (0.08 eV without RPBE)", "signs": "differ, but only by RPBE's"}, "clean": {"rev-vdW-DF2": -0.21, "r²SCAN+rVV10": -0.21, "optB88-vdW": -0.26, "RPBE": 0.09}}, "rise_from_the_clean_face_eV": {"rev-vdW-DF2": -0.07, "r²SCAN+rVV10": -0.07, "optB88-vdW": -0.09, "RPBE": 0.02, "range": "0.11 eV, of values near zero (0.02 eV without RPBE)", "signs": "too near zero to tell"}, "in_rev-vdW-DF2": {"bonded": "it lies clear of the slab", "bonded_on_the_clean_face": "no bond to the slab", "bonds_to_the_slab_Å": "none, and the nearest contact is 3.15 Å", "own_bonds_Å": {"Si1–H2": 1.49, "Si1–H3": 1.49, "Si1–H4": 1.49, "Si1–H5": 1.49}, "bader_charge_e": -0.0, "bader_charges_e": {"Si1": 2.62, "H2": -0.66, "H3": -0.65, "H4": -0.66, "H5": -0.66}, "work_function_eV": {"the_layer_alone": 5.38, "with_it": 5.26}, "wavenumbers_cm-1": "36 39 68 131 180 182 861 876 877 933 934 2151 2152 2153 2182", "to_the_nearest_spectators_Å": ["Si1–O(l) 3.92", "Si1–O(l) 3.93", "Si1–O(l) 3.93"], "structure_Å": "Si1 0.00 0.00 3.49; H2 -0.64 1.24 2.97; H3 -0.01 0.01 4.97; H4 1.40 -0.06 2.98; H5 -0.75 -1.18 2.97; O(l) -3.82 -0.06 2.62; O(l) 1.98 -3.29 2.62; O(l) 1.87 3.34 2.62"}, "run_times": ["a search for a fragment's layers with the learned potential PET-MAD (144 atoms): 5,457 s on 16 vCPUs (AMD EPYC).", "anneals by molecular dynamics, and relaxations with a learned potential, and not DFT (116 atoms): 148 s on one shared H100.", "relaxations with a learned potential, and not DFT, 2 runs (116 to 121 atoms): 1 to 3 s each on one shared H100.", "rev-vdW-DF2 relaxation of a slab in our DFT code, 9 runs (116 to 121 atoms): 117 to 292 s each on 16 vCPUs (AMD EPYC, Intel Xeon).", "rev-vdW-DF2 single point on a slab in our DFT code, with a search for lower electronic states, 4 runs (116 to 121 atoms): 44 to 869 s each on 16 vCPUs (AMD EPYC, Intel Xeon).", "a search for a fragment's poses with the learned potential PET-MAD (113 atoms): 238 s on 16 vCPUs (AMD EPYC).", "a search for a fragment's poses among spectators with the learned potential PET-MAD (121 atoms): 677 s on 16 vCPUs (AMD EPYC).", "r²SCAN+rVV10 single point on a slab in our DFT code, with a search for lower electronic states, 2 runs (116 to 121 atoms): 309 to 807 s each on 16 vCPUs (Intel Xeon).", "optB88-vdW single point on a slab in our DFT code, with a search for lower electronic states, 2 runs (116 to 121 atoms): 130 to 160 s each on 16 vCPUs (AMD EPYC, Intel Xeon).", "RPBE single point on a slab in our DFT code, with a search for lower electronic states, 2 runs (116 to 121 atoms): 39 to 85 s each on 16 vCPUs (AMD EPYC, Intel Xeon).", "rev-vdW-DF2 force constants of an adsorbate by finite differences in our DFT code (121 atoms): 848 s on 16 vCPUs (AMD EPYC)."]}